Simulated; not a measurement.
{"formula": "PbSb2Te4", "space_group": "R-3m", "property": "spin–orbit splittings at the band edges", "method": {"name": "r²SCAN with spin–orbit coupling", "program": "dft", "known_error": "In our tests on 11 semiconductors with no atom heavier than tellurium, r²SCAN's split-off energies were typically 5% under the measured ones (in Carrier and Wei, arXiv:cond-mat/0403409), while its gaps are usually too narrow, and its spin splittings have had only one test against measurement (Sakano et al., arXiv:1205.3005)."}, "notes": ["The bands, and so the gap, were made self-consistent with spin–orbit coupling, with no atom moved.", "The remaining notes are on the crystal's structure and ground state.", "Without spin–orbit coupling, the gap in r²SCAN+rVV10 of a compound of Pb, Bi or Po can be far wider than the real one, as it is in PbTe and Bi₂Te₃.", "With spin–orbit coupling a gap in r²SCAN+rVV10 is usually too narrow, so it needn't be nearer the real one than the gap without."], "values": {"r²SCAN_gap_without_the_coupling_eV": 0.49, "r²SCAN_gap_with_the_coupling_eV": 0.0}, "structure": {"cell": {"a": 4.363, "c": 42.3}, "sites": [["Pb", "3a", 0, 0, 0], ["Sb", "6c", 0, 0, 0.4265], ["Te", "6c", 0, 0, 0.132], ["Te", "6c", 0, 0, 0.2862]], "relaxed_in": "r²SCAN+rVV10", "starting_structure": "a calculated one from the Materials Project"}, "ground_state": {"method": "r²SCAN+rVV10", "program": "dft", "energy_above_hull_meV_per_atom": 7, "magnetic_order": "none"}, "notes_on_the_results": {"notes": ["With the coupling any gap is under 0.05 eV in this functional, so there are no band edges to tell of.", "HSE06 with the coupling keeps a gap, of 0.09 eV."]}, "run_times": {"this_property": ["r²SCAN single point, 2 runs (7 atoms): 6 s (49 k-points) and 10 s (196 k-points) on 4 vCPUs (AMD EPYC).", "r²SCAN single point with band energies, 2 runs (7 atoms, 98 k-points): 12 s (bands at 43 k-points) and 20 s (bands at 89 k-points) on 4 vCPUs (AMD EPYC).", "r²SCAN+SOC single point with band energies (7 atoms, 100 k-points, with a search for the band edges over many further k-points): 13 s on 16 vCPUs (AMD EPYC).", "Together these used 6.7 vCPU-minutes."]}}